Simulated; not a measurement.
{"material": "amorphous SiO₂/largely crystalline HfO₂ with an oxide layer of 75% Gd and 25% Ca", "family": "dipole layers between amorphous silica and largely crystalline hafnia", "design": {"dopant": "Gd", "codopant": "Ca", "share": 25}, "added_cations_1e14_per_cm2": {"Ca": 1.81, "Gd": 5.44}, "method": "Learned potentials made this structure. NEP89 quenched the two films, and PET-MAD relaxed them, and then, with every mass set to 25 u, melted the middle of the stack at 5000 K, held it at 3200 K for 4.5 ps, cooled it to 1400 K in 9 ps and then to 100 K, and relaxed it. r²SCAN in VASP at 420 eV (PAW, Γ point, dipole correction) then relaxed it for up to 12 steps, towards 0.12 eV/Å. Atoms tagged 0 stayed where the potentials put them, and those tagged 2 moved as one body. A threshold shift is the vacuum step of a blank, which is the same stack with a layer of HfO₂, less this stack's. The learned potential is poor for open 4f shells, so it melted Y in place of Gd, and only the DFT relaxation tells the two apart. There Gd is trivalent, with its 4f electrons held in the core, so their levels are left out of the gap. Our DFT code has no PAW file of Eu, Gd or Yb with 4f in the core, so VASP calculated these cells. The undoped ones are our DFT code's.", "check_against_measurements": "This method missed its check: for six elements, differences between mean shifts were 0.32 V off, where 0.25 was allowed and predicting no change gives 0.44. That supports a large change's direction, and not its size. The other quantities are unchecked. No measured shift was compared for Ca. Measured with Gd alone, in other stacks: about −0.35 V from a cap of unknown dose, though +0.11 V without the gate's silicon overlayer (Caraveo-Frescas et al., Applied Physics Letters, 2012).", "limits": "There is no silicon channel, gate metal or fixed charge, and the layer was put at the interface by hand. The potentials have no explicit long-range electrostatics. PET-MAD's energies favour large dipoles more than r²SCAN's do, so it probably exaggerates differences between layers. The slab's free faces can set its gap. The melt's height is fixed by an assumed volume for each oxide, which the added thickness mostly repeats.", "note": "This is one small glass. Its step scatters from glass to glass by 0.6 to 1.2 V, depending on the layer, so only the mean of many is a prediction. A state's shares are of its weight inside VASP's PAW spheres, and another division would give other shares.", "zero_of_the_shifts": "The blank only adds HfO₂ to HfO₂, which should shift nothing, yet its vacuum step lies 0.26 ± 0.05 V from that of the stack with no layer, for an unknown cause. So the zero of these shifts is unsure by about that much, and those from the blank were mostly more negative than the measured ones.", "threshold_shift_of_all_cells_V": {"mean": -0.67, "standard_error": 0.079, "cells": 127, "mean_from_the_stack_with_no_layer": -0.409}, "r2SCAN": {"vacuum_step_hafnia_less_silica_eV": -0.284, "slab_gap_eV": 4.038, "highest_filled_state_shares": {"O": 0.89, "Si": 0.0, "Hf": 0.04, "Gd": 0.06, "Ca": 0.01}, "lowest_empty_state_shares": {"O": 0.49, "Si": 0.19, "Hf": 0.05, "Gd": 0.2, "Ca": 0.08}, "threshold_shift_V": -1.236, "largest_force_left_eV_per_angstrom": 0.191, "dopants": {"Ca": {"effective_coordination_number": 4.29, "oxygen_bond_angstrom": 2.368, "share_of_its_oxygens_on_Si": 0.56, "share_of_its_oxygens_on_Hf": 0.33}, "Gd": {"effective_coordination_number": 5.0, "oxygen_bond_angstrom": 2.274, "share_of_its_oxygens_on_Si": 0.35, "share_of_its_oxygens_on_Hf": 0.57}}, "Si_O_Si_bridges": 44, "oxygens_on_one_Si": 8, "O_O_bonds": 0}, "structure_from_the_learned_potentials": {"cell_angstrom": [10.5, 10.5, 29.0], "elements": "O Si O Si O O O Si O O Si Si O O Si Si O Si O Si O O O O O O Si O O Si Si O Si O O O O O O O O O Si O Si Si Si Si O O O O O O O O Si Si O O O O Si Si O O Si O O O O Si O O Hf O Hf O O O O O O O Hf Hf O Hf O O O O O O O O O O O Hf O Hf O O O Hf Hf O Hf O Hf O O O O Hf O O O O O Hf Hf Hf O Hf O Hf O O O O O Hf Hf O Hf Hf Hf O Hf O Hf O Gd Ca O O O O Gd O O O Gd Ca O O Gd Gd O O Gd", "tags": "1001101011100111000101100011100111001000000110010111100010001011001111101211211111111112221221112222222121112221222121212221111122212112222111221111111111111111111", "positions_angstrom": [[5.166, 8.523, 13.337], [8.084, 5.656, 6.499], [2.458, 1.23, 7.695], [0.586, 1.413, 12.091], [4.341, 6.304, 9.812], [4.621, 7.228, 5.404], [2.484, 2.997, 9.745], [8.967, 0.831, 7.083], [5.993, 0.775, 11.21], [4.161, 9.498, 10.963], [2.917, 3.29, 11.256], [7.81, 8.662, 6.7], [7.625, 8.585, 8.334], [10.189, 10.082, 18.333], [2.214, 6.34, 11.845], [5.552, 9.942, 10.306], [8.011, 5.58, 8.127], [2.859, 3.557, 5.666], [8.404, 7.239, 6.172], [4.901, 7.376, 14.615], [5.014, 1.647, 7.142], [6.613, 8.772, 10.69], [9.842, 2.342, 11.565], [6.356, 9.006, 6.068], [0.539, 3.223, 7.864], [4.599, 8.04, 7.867], [5.983, 2.395, 10.91], [9.193, 4.566, 10.433], [5.68, 6.085, 14.004], [5.016, 5.669, 5.818], [3.93, 6.607, 8.294], [7.209, 3.214, 11.522], [1.233, 7.382, 9.092], [2.73, 4.832, 11.62], [9.648, 1.973, 6.135], [4.716, 5.544, 7.396], [0.742, 0.388, 10.791], [10.43, 6.488, 8.851], [6.643, 5.344, 5.734], [5.637, 10.237, 8.657], [2.336, 6.854, 8.051], [2.965, 3.714, 7.277], [6.07, 1.26, 8.289], [6.391, 1.946, 14.424], [3.835, 8.9, 12.469], [10.417, 3.417, 6.345], [4.815, 8.59, 6.338], [7.987, 8.418, 9.875], [9.85, 0.458, 8.378], [8.198, 6.88, 10.332], [9.22, 9.334, 10.318], [0.869, 8.309, 14.938], [1.477, 7.046, 10.637], [3.967, 4.629, 5.071], [7.546, 1.38, 7.642], [0.984, 8.976, 8.943], [1.647, 6.902, 14.661], [3.644, 0.997, 6.553], [3.87, 9.921, 6.123], [9.304, 4.615, 6.114], [4.526, 2.886, 11.504], [1.226, 3.705, 5.362], [9.034, 5.8, 9.393], [8.839, 3.602, 11.742], [8.76, 9.914, 6.296], [3.258, 1.998, 5.306], [10.486, 10.093, 9.597], [2.995, 9.973, 13.274], [5.959, 2.479, 9.327], [8.921, 4.154, 13.233], [5.329, 8.143, 15.926], [2.073, 2.758, 8.23], [10.258, 2.265, 18.329], [3.197, 9.072, 22.107], [8.601, 3.465, 18.387], [8.508, 7.698, 20.247], [1.445, 7.957, 22.393], [1.363, 7.654, 20.25], [10.195, 4.797, 18.085], [3.114, 4.789, 18.261], [8.184, 5.2, 19.495], [3.395, 1.258, 15.391], [4.807, 10.473, 19.561], [1.6, 10.37, 19.925], [3.193, 1.097, 19.83], [3.154, 6.31, 19.757], [1.488, 2.45, 20.229], [10.196, 0.044, 23.496], [8.444, 4.142, 23.922], [4.943, 4.141, 23.929], [6.805, 7.705, 18.239], [8.447, 1.336, 23.87], [1.447, 9.396, 23.919], [1.339, 5.174, 19.967], [5.132, 5.247, 19.726], [8.369, 5.524, 15.588], [10.194, 9.072, 22.106], [8.444, 9.394, 23.921], [4.944, 6.584, 23.872], [3.196, 5.292, 23.498], [10.192, 1.294, 21.911], [3.197, 0.041, 23.498], [1.442, 6.586, 23.864], [8.53, 2.439, 20.226], [1.441, 1.337, 23.868], [10.189, 0.962, 19.831], [10.101, 6.25, 19.7], [10.156, 7.547, 18.11], [6.695, 0.042, 23.498], [3.198, 3.822, 22.107], [8.443, 2.706, 22.396], [8.343, 10.44, 20.01], [6.691, 3.823, 22.108], [3.197, 1.295, 21.916], [4.946, 9.393, 23.925], [1.376, 3.68, 18.506], [6.69, 6.546, 21.916], [3.277, 2.289, 18.158], [6.692, 9.073, 22.106], [3.052, 7.61, 18.298], [10.195, 6.544, 21.911], [8.444, 7.957, 22.395], [6.694, 5.291, 23.5], [3.343, 3.128, 15.964], [4.912, 7.688, 20.26], [8.356, 9.098, 18.399], [8.576, 9.192, 16.368], [1.359, 8.889, 18.527], [1.448, 4.144, 23.921], [3.196, 6.545, 21.914], [4.948, 1.336, 23.874], [4.873, 2.43, 20.308], [8.446, 6.583, 23.865], [4.853, 3.649, 18.615], [6.683, 6.582, 19.85], [10.196, 3.82, 22.106], [4.945, 7.955, 22.397], [1.447, 2.706, 22.394], [10.196, 5.292, 23.495], [1.281, 6.366, 13.141], [6.627, 1.048, 19.73], [6.666, 2.651, 18.464], [4.944, 2.705, 22.398], [6.694, 1.297, 21.914], [4.872, 8.849, 17.908], [7.613, 0.791, 15.956], [5.158, 3.903, 16.637], [0.788, 5.894, 15.572], [2.415, 9.843, 17.165], [3.441, 7.349, 12.151], [4.521, 1.508, 13.595], [2.034, 2.281, 12.158], [4.03, 3.519, 14.19], [1.41, 3.347, 16.353], [1.715, 10.345, 15.112], [5.62, 6.551, 11.548], [6.82, 10.441, 17.966], [0.394, 0.88, 13.58], [9.999, 4.089, 15.276], [9.48, 7.295, 15.972], [3.261, 7.041, 14.796], [8.412, 2.96, 16.377], [6.598, 4.168, 14.964]]}, "structure_after_r2SCAN": {"cell_angstrom": [10.5, 10.5, 29.0], "elements": "O Si O Si O O O Si O O Si Si O O Si Si O Si O Si O O O O O O Si O O Si Si O Si O O O O O O O O O Si O Si Si Si Si O O O O O O O O Si Si O O O O Si Si O O Si O O O O Si O O Hf O Hf O O O O O O O Hf Hf O Hf O O O O O O O O O O O Hf O Hf O O O Hf Hf O Hf O Hf O O O O Hf O O O O O Hf Hf Hf O Hf O Hf O O O O O Hf Hf O Hf Hf Hf O Hf O Hf O Gd Ca O O O O Gd O O O Gd Ca O O Gd Gd O O Gd", "tags": "1001101011100111000101100011100111001000000110010111100010001011001111101211211111111112221221112222222121112221222121212221111122212112222111221111111111111111111", "positions_angstrom": [[5.127, 8.534, 13.287], [8.084, 5.656, 6.499], [2.458, 1.23, 7.695], [0.59, 1.418, 12.062], [4.321, 6.31, 9.813], [4.621, 7.228, 5.404], [2.493, 3.008, 9.732], [8.967, 0.831, 7.083], [5.952, 0.798, 11.202], [4.13, 9.515, 10.95], [2.911, 3.324, 11.244], [7.81, 8.662, 6.7], [7.625, 8.585, 8.334], [10.047, 9.967, 18.266], [2.159, 6.359, 11.855], [5.528, 9.956, 10.308], [8.011, 5.58, 8.127], [2.859, 3.557, 5.666], [8.404, 7.239, 6.172], [4.85, 7.414, 14.585], [5.014, 1.647, 7.142], [6.606, 8.799, 10.69], [9.856, 2.336, 11.496], [6.356, 9.006, 6.068], [0.539, 3.223, 7.864], [4.599, 8.04, 7.867], [5.977, 2.419, 10.902], [9.198, 4.565, 10.406], [5.609, 6.111, 13.972], [5.016, 5.669, 5.818], [3.93, 6.607, 8.294], [7.23, 3.209, 11.487], [1.231, 7.383, 9.095], [2.656, 4.853, 11.59], [9.648, 1.973, 6.135], [4.716, 5.544, 7.396], [0.753, 0.375, 10.781], [10.43, 6.488, 8.851], [6.643, 5.344, 5.734], [5.637, 10.237, 8.657], [2.336, 6.854, 8.051], [2.965, 3.714, 7.277], [6.07, 1.26, 8.289], [6.287, 1.993, 14.308], [3.777, 8.916, 12.451], [10.417, 3.417, 6.345], [4.815, 8.59, 6.338], [7.974, 8.426, 9.881], [9.85, 0.458, 8.378], [8.197, 6.889, 10.33], [9.213, 9.341, 10.313], [0.847, 8.324, 14.931], [1.424, 7.076, 10.652], [3.967, 4.629, 5.071], [7.546, 1.38, 7.642], [0.984, 8.976, 8.943], [1.612, 6.901, 14.678], [3.644, 0.997, 6.553], [3.87, 9.921, 6.123], [9.304, 4.615, 6.114], [4.53, 2.964, 11.469], [1.226, 3.705, 5.362], [9.033, 5.809, 9.393], [8.853, 3.592, 11.704], [8.76, 9.914, 6.296], [3.258, 1.998, 5.306], [10.486, 10.091, 9.594], [2.941, 9.985, 13.271], [5.95, 2.487, 9.315], [8.952, 4.136, 13.191], [5.252, 8.23, 15.869], [2.073, 2.758, 8.23], [10.077, 2.167, 18.248], [3.024, 8.934, 21.993], [8.438, 3.379, 18.33], [8.345, 7.586, 20.147], [1.271, 7.82, 22.279], [1.175, 7.539, 20.15], [10.038, 4.686, 17.994], [2.955, 4.672, 18.147], [8.016, 5.106, 19.387], [3.399, 1.25, 15.415], [4.662, 10.383, 19.567], [1.424, 10.257, 19.89], [3.018, 0.968, 19.721], [2.996, 6.176, 19.644], [1.32, 2.329, 20.126], [10.022, -0.093, 23.382], [8.271, 4.004, 23.808], [4.77, 4.004, 23.815], [6.665, 7.616, 18.154], [8.273, 1.198, 23.757], [1.274, 9.258, 23.806], [1.184, 5.071, 19.851], [4.976, 5.155, 19.589], [8.286, 5.555, 15.508], [10.021, 8.934, 21.992], [8.27, 9.256, 23.808], [4.771, 6.447, 23.758], [3.023, 5.154, 23.384], [10.019, 1.157, 21.797], [3.024, -0.097, 23.384], [1.269, 6.448, 23.751], [8.349, 2.329, 20.136], [1.268, 1.2, 23.754], [10.029, 0.85, 19.741], [9.942, 6.156, 19.592], [9.994, 7.46, 18.018], [6.522, -0.095, 23.384], [3.024, 3.684, 21.993], [8.27, 2.569, 22.282], [8.185, 10.345, 19.914], [6.518, 3.685, 21.994], [3.023, 1.157, 21.802], [4.772, 9.255, 23.811], [1.216, 3.563, 18.433], [6.516, 6.408, 21.802], [3.122, 2.213, 18.094], [6.519, 8.936, 21.992], [2.841, 7.468, 18.199], [10.021, 6.406, 21.798], [8.27, 7.82, 22.282], [6.52, 5.153, 23.386], [3.215, 3.142, 15.908], [4.743, 7.57, 20.137], [8.177, 9.026, 18.322], [8.423, 9.227, 16.305], [1.201, 8.789, 18.496], [1.274, 4.006, 23.808], [3.023, 6.408, 21.8], [4.775, 1.198, 23.76], [4.701, 2.329, 20.208], [8.273, 6.445, 23.752], [4.701, 3.532, 18.538], [6.527, 6.48, 19.748], [10.023, 3.682, 21.992], [4.772, 7.817, 22.283], [1.273, 2.568, 22.28], [10.023, 5.154, 23.381], [1.236, 6.374, 13.158], [6.469, 0.964, 19.661], [6.507, 2.553, 18.375], [4.771, 2.567, 22.284], [6.52, 1.159, 21.8], [4.682, 8.784, 17.924], [7.366, 0.778, 15.928], [5.033, 3.858, 16.564], [0.782, 5.894, 15.612], [2.382, 9.849, 17.284], [3.388, 7.366, 12.139], [4.391, 1.509, 13.524], [2.048, 2.261, 12.106], [3.756, 3.518, 14.098], [1.272, 3.198, 16.301], [1.664, 10.383, 15.186], [5.593, 6.583, 11.584], [6.634, 10.357, 17.922], [0.4, 0.917, 13.56], [9.929, 4.092, 15.269], [9.376, 7.357, 15.845], [3.222, 7.058, 14.781], [8.228, 2.982, 16.311], [6.55, 4.178, 14.954]]}, "run_times": ["melt and quench of 2 cells with the learned potential PET-MAD, 64 runs (163 atoms): 2,271 to 5,568 s each on 4 vCPUs (AMD EPYC, Intel Xeon).", "r²SCAN relaxation in VASP, 127 runs (163 atoms): 936 to 10,244 s each on 16 vCPUs (AMD EPYC, Intel Xeon).", "HSE06 single point in VASP, 4 runs (163 atoms): 1,462 to 2,427 s each on 16 vCPUs (AMD EPYC, Intel Xeon)."]}